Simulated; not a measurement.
{"formula": "IO2F", "space_group": "P2_12_12_1", "property": "infrared spectrum", "method": {"name": "r²SCAN+rVV10, from the harmonic vibrations at Γ and the Born charges, with the response to a field in r²SCAN", "program": "dft", "known_error": "In our tests of r²SCAN on 200 measured infrared and Raman lines of 41 crystals, half of the frequencies were within 1.6% and nine in ten within 7%, soft ones worst, but no intensity was compared with a measurement."}, "notes": ["By symmetry, the optical modes are 12A, seen in Raman spectra alone; and 11B1 + 11B2 + 11B3, seen in both Raman and infrared spectra.", "Only a few kinds of bond are examined in naming a mode's motion, so it may also stretch others.", "The lines are at their harmonic, transverse frequencies. Stability away from Γ wasn't calculated. Intensities are areas, averaged over directions and for a mole of the formula as it's written. A relative one has the largest as 100, and is null where symmetry forbids the line. Brackets give the direction of the field that is absorbed. Only the main shares of the kinetic energy are given.", "The values leave out spin–orbit coupling.", "The remaining notes are on the crystal's structure and ground state.", "The gap of a halide in r²SCAN+rVV10 is typically 25 to 35% too narrow, by our tests.", "With spin–orbit coupling a gap in r²SCAN+rVV10 is usually too narrow, so it needn't be nearer the real one than the gap without."], "values": {"infrared_active_lines": 33, "strongest_line_cm-1": 690, "its_intensity_km_per_mol": 655, "total_intensity_km_per_mol": 3127, "highest_polar_longitudinal_frequency_cm-1": 856, "lines": [{"frequency_cm-1": 70, "symmetry": "A", "relative_intensity": null, "raman_active": true, "kinetic_energy": "I 80%"}, {"frequency_cm-1": 71, "symmetry": "B1 (∥ c)", "relative_intensity": 3, "raman_active": true, "kinetic_energy": "I 76%"}, {"frequency_cm-1": 94, "symmetry": "A", "relative_intensity": null, "raman_active": true, "kinetic_energy": "I 47%, F 36%, O 17%"}, {"frequency_cm-1": 116, "symmetry": "B2 (∥ b)", "relative_intensity": 3, "raman_active": true, "kinetic_energy": "F 38%, I 33%, O 29%"}, {"frequency_cm-1": 125, "symmetry": "B1 (∥ c)", "relative_intensity": 1, "raman_active": true, "kinetic_energy": "F 53%, I 26%, O 21%"}, {"frequency_cm-1": 125, "symmetry": "A", "relative_intensity": null, "raman_active": true, "kinetic_energy": "F 36%, I 34%, O 31%"}, {"frequency_cm-1": 129, "symmetry": "B3 (∥ a)", "relative_intensity": 1, "raman_active": true, "kinetic_energy": "I 40%, F 34%, O 25%"}, {"frequency_cm-1": 131, "symmetry": "B3 (∥ a)", "relative_intensity": 0, "raman_active": true, "kinetic_energy": "F 53%, I 39%"}, {"frequency_cm-1": 134, "symmetry": "B2 (∥ b)", "relative_intensity": 0, "raman_active": true, "kinetic_energy": "I 60%, F 22%, O 18%"}, {"frequency_cm-1": 137, "symmetry": "A", "relative_intensity": null, "raman_active": true, "kinetic_energy": "O 78%"}, {"frequency_cm-1": 148, "symmetry": "B1 (∥ c)", "relative_intensity": 0, "raman_active": true, "kinetic_energy": "O 42%, F 40%, I 17%"}, {"frequency_cm-1": 151, "symmetry": "B3 (∥ a)", "relative_intensity": 4, "raman_active": true, "kinetic_energy": "F 49%, O 42%"}, {"frequency_cm-1": 157, "symmetry": "B2 (∥ b)", "relative_intensity": 0, "raman_active": true, "kinetic_energy": "O 58%, I 29%"}, {"frequency_cm-1": 187, "symmetry": "B1 (∥ c)", "relative_intensity": 6, "raman_active": true, "kinetic_energy": "O 51%, F 26%, I 24%"}, {"frequency_cm-1": 188, "symmetry": "B3 (∥ a)", "relative_intensity": 2, "raman_active": true, "kinetic_energy": "I 51%, O 37%"}, {"frequency_cm-1": 189, "symmetry": "A", "relative_intensity": null, "raman_active": true, "kinetic_energy": "I 46%, O 30%, F 24%"}, {"frequency_cm-1": 200, "symmetry": "A", "relative_intensity": null, "raman_active": true, "kinetic_energy": "F 39%, O 34%, I 27%"}, {"frequency_cm-1": 212, "symmetry": "B2 (∥ b)", "relative_intensity": 0, "raman_active": true, "kinetic_energy": "F 60%, O 31%"}, {"frequency_cm-1": 220, "symmetry": "B2 (∥ b)", "relative_intensity": 0, "raman_active": true, "kinetic_energy": "F 44%, I 32%, O 24%"}, {"frequency_cm-1": 222, "symmetry": "B1 (∥ c)", "relative_intensity": 0, "raman_active": true, "kinetic_energy": "F 38%, O 31%, I 30%"}, {"frequency_cm-1": 236, "symmetry": "B3 (∥ a)", "relative_intensity": 0, "raman_active": true, "kinetic_energy": "O 55%, I 27%, F 18%"}, {"frequency_cm-1": 247, "symmetry": "A", "relative_intensity": null, "raman_active": true, "kinetic_energy": "O 64%, F 29%"}, {"frequency_cm-1": 249, "symmetry": "B2 (∥ b)", "relative_intensity": 56, "raman_active": true, "kinetic_energy": "O 75%, I 15%"}, {"frequency_cm-1": 292, "symmetry": "B3 (∥ a)", "relative_intensity": 25, "raman_active": true, "kinetic_energy": "O 75%"}, {"frequency_cm-1": 322, "symmetry": "A", "relative_intensity": null, "raman_active": true, "kinetic_energy": "O 83%"}, {"frequency_cm-1": 327, "symmetry": "B1 (∥ c)", "relative_intensity": 2, "raman_active": true, "kinetic_energy": "O 73%"}, {"frequency_cm-1": 335, "symmetry": "A", "relative_intensity": null, "raman_active": true, "kinetic_energy": "O 77%, F 16%"}, {"frequency_cm-1": 344, "symmetry": "B2 (∥ b)", "relative_intensity": 7, "raman_active": true, "kinetic_energy": "O 81%"}, {"frequency_cm-1": 345, "symmetry": "B3 (∥ a)", "relative_intensity": 0, "raman_active": true, "kinetic_energy": "O 66%, F 22%"}, {"frequency_cm-1": 350, "symmetry": "B1 (∥ c)", "relative_intensity": 15, "raman_active": true, "kinetic_energy": "O 76%"}, {"frequency_cm-1": 370, "symmetry": "B3 (∥ a)", "relative_intensity": 4, "raman_active": true, "kinetic_energy": "O 92%"}, {"frequency_cm-1": 377, "symmetry": "B2 (∥ b)", "relative_intensity": 10, "raman_active": true, "kinetic_energy": "O 86%"}, {"frequency_cm-1": 409, "symmetry": "B1 (∥ c)", "relative_intensity": 0, "raman_active": true, "kinetic_energy": "O 95%"}, {"frequency_cm-1": 499, "symmetry": "B1 (∥ c)", "relative_intensity": 13, "raman_active": true, "kinetic_energy": "F 87%"}, {"frequency_cm-1": 513, "symmetry": "B2 (∥ b)", "relative_intensity": 72, "raman_active": true, "kinetic_energy": "F 81%"}, {"frequency_cm-1": 515, "symmetry": "A", "relative_intensity": null, "raman_active": true, "kinetic_energy": "F 86%"}, {"frequency_cm-1": 531, "symmetry": "B3 (∥ a)", "relative_intensity": 25, "raman_active": true, "kinetic_energy": "F 81%"}, {"frequency_cm-1": 645, "symmetry": "A", "relative_intensity": null, "raman_active": true, "kinetic_energy": "O 86%", "motion": "stretches I–O"}, {"frequency_cm-1": 647, "symmetry": "B2 (∥ b)", "relative_intensity": 67, "raman_active": true, "kinetic_energy": "O 82%", "motion": "stretches I–O"}, {"frequency_cm-1": 690, "symmetry": "B1 (∥ c)", "relative_intensity": 100, "raman_active": true, "kinetic_energy": "O 87%", "motion": "stretches I–O"}, {"frequency_cm-1": 757, "symmetry": "B3 (∥ a)", "relative_intensity": 20, "raman_active": true, "kinetic_energy": "O 86%", "motion": "stretches I–O"}, {"frequency_cm-1": 773, "symmetry": "A", "relative_intensity": null, "raman_active": true, "kinetic_energy": "O 90%", "motion": "stretches I–O"}, {"frequency_cm-1": 799, "symmetry": "B3 (∥ a)", "relative_intensity": 20, "raman_active": true, "kinetic_energy": "O 89%", "motion": "stretches I–O"}, {"frequency_cm-1": 816, "symmetry": "B1 (∥ c)", "relative_intensity": 16, "raman_active": true, "kinetic_energy": "O 91%", "motion": "stretches I–O"}, {"frequency_cm-1": 849, "symmetry": "B2 (∥ b)", "relative_intensity": 2, "raman_active": true, "kinetic_energy": "O 89%", "motion": "stretches I–O"}]}, "structure": {"cell": {"a": 5.341, "b": 5.613, "c": 7.572}, "sites": [["I", "4a", 0.2092, 0.1071, 0.1677], ["O", "4a", 0.0696, 0.4479, 0.2567], ["O", "4a", 0.1031, 0.1682, 0.9488], ["F", "4a", 0.1313, 0.1793, 0.5808]], "relaxed_in": "r²SCAN+rVV10", "starting_structure": "a measured one from the Crystallography Open Database"}, "ground_state": {"method": "r²SCAN+rVV10", "program": "dft", "energy_above_hull_meV_per_atom": 0, "magnetic_order": "none"}, "notes_on_the_results": {"notes": ["The Born charges, as means over directions and each element's atoms, are 5.09 for I, −1.94 for O and −1.21 for F. A line's dipole needn't follow from the mean Born charges, since their principal values run from 3.78 to 5.96 for I, from −4.64 to −0.74 for O and from −2.24 to −0.52 for F.", "The remaining notes are on the crystal's structure and ground state.", "An estimate puts this formula's other structure higher. It rests on a stored DFT result in the DFT code's r²SCAN, shifted by a fit to the scale of the DFT code's r²SCAN+rVV10. Only the shift depends on a structure that a learned potential relaxed."]}, "run_times": {"this_property": ["r²SCAN+rVV10 finite-difference Γ-point phonons with their ground state (16 atoms, 36 k-points): 71 s on 16 vCPUs (AMD EPYC).", "r²SCAN DFPT permittivity and Born charges with their ground state (16 atoms, 36 k-points, further k-points of its own for the field's response): 16 s on 16 vCPUs (AMD EPYC).", "Together these used 23 vCPU-minutes."]}}